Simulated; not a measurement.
{"formula": "KNbO3", "space_group": "P4mm", "property": "Bader charges", "method": {"name": "r²SCAN, with Bader's analysis of the density", "program": "our DFT code", "known_error": "In our tests on over 100 crystals, our DFT code's and VASP's mean charges of an element differed by 0.01 e in the median, and by about 0.3 e at most, in perchlorates, where our DFT code's match a calculation with all the electrons."}, "notes": ["A Bader charge is not an oxidation state: in a salt it's usually smaller, and in an alloy it also counts how the atoms share the space.", "Our own script averages the atoms' charges, and gives any maximum of the density on a bond between two like atoms of a non-metal or metalloid to those atoms.", "The remaining notes are on the crystal's structure and ground state.", "The gap in r²SCAN is typically 20 to 30% too narrow, by our tests."], "structure": {"cell": {"a": 3.975, "c": 4.107}, "sites": [["K", "1a", 0, 0, 0], ["Nb", "1b", 0.5, 0.5, 0.4829], ["O", "1b", 0.5, 0.5, 0.0337], ["O", "2c", 0.5, 0, 0.5269]], "relaxed_in": "r²SCAN", "starting_structure": "a calculated one from the Materials Project"}, "values": {"mean_charges_e": {"K": 0.84, "Nb": 2.86, "O": -1.23}, "mean_basin_volumes_Å3": {"K": 15.8, "Nb": 9.1, "O": 13.3}}, "ground_state": {"method": "r²SCAN", "program": "our DFT code", "energy_above_hull_meV_per_atom": 0, "magnetic_order": "none"}, "run_times": {"this_property": ["Our DFT code, r²SCAN single point with Bader charges (5 atoms, 588 k-points): 6 s on 4 vCPUs (AMD EPYC)."]}}